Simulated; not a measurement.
{"formula": "TlTcHBr6", "space_group": "P1", "property": "magnetic ordering temperature, exchange couplings and magnons", "method": {"name": "r²SCAN+rVV10 fit to collinear orders' energies, with a classical Monte Carlo", "program": "The DFT code and UppASD 6.0.2", "known_error": "On insulators in our tests, it came within a quarter of the measured ordering temperature for 8 of 17, and was mostly too high."}, "notes": ["The couplings are from the energies of collinear orders, with the relaxed crystal held. 20 runs were made, in cells of up to 36 atoms. The k-meshes have 12 to 24 points.", "The magnons are from linear spin-wave theory without anisotropy.", "The Curie–Weiss temperature is much rougher than an ordering temperature, and can have the wrong sign where couplings compete.", "A coupling's neighbours are the number of such pairs that an atom of its first site has, on average.", "With the same couplings, quantum spins S would have mean-field and Curie–Weiss temperatures (S + 1)/S times as large as these classical ones.", "The values leave out spin–orbit coupling.", "The remaining notes are on the crystal's structure and ground state.", "Without a U, the gap in r²SCAN+rVV10 of a compound with moments on an open d shell can be several times too narrow.", "r²SCAN+rVV10 can choose the wrong magnetic order, or give one to a crystal that really has none."], "caution": "The crystal's structure or ground state is in some doubt; see the notes after the results.", "values": {"neel_temperature_K": 15, "mean_field_temperature_K": 23, "curie_weiss_temperature_K": -40, "model_keeps_the_order": true, "magnon_bandwidth_meV": 5.5, "fastest_magnon_speed_km_per_s": 3.6, "slowest_magnon_speed_km_per_s": 1.5, "mean_spins_with_what_they_induce_μB": {"Tc": 3.0}, "chief_couplings": [{"pair": "Tc–Tc", "distance_Å": 6.48, "neighbours": 2, "spins": "opposed", "J_meV": -1.66}, {"pair": "Tc–Tc", "distance_Å": 7.11, "neighbours": 2, "spins": "parallel", "J_meV": -0.38}, {"pair": "Tc–Tc", "distance_Å": 7.2, "neighbours": 2, "spins": "opposed", "J_meV": -0.79}, {"pair": "Tc–Tc", "distance_Å": 7.34, "neighbours": 2, "spins": "opposed", "J_meV": -0.92}, {"pair": "Tc–Tc", "distance_Å": 7.4, "neighbours": 2, "spins": "opposed", "J_meV": -0.75}, {"pair": "Tc–Tc", "distance_Å": 8.82, "neighbours": 2, "spins": "parallel", "J_meV": -0.71}]}, "structure": {"cell": {"a": 6.481, "b": 7.111, "c": 7.404, "alpha": 60.73, "beta": 78.55, "gamma": 63.76}, "sites": [["Tl", "1a", 0, 0, 0], ["Tc", "1a", 0.1886, 0.215, 0.3736], ["H", "1a", 0.6971, 0.1975, 0.3914], ["Br", "1a", 0.4169, 0.8952, 0.6993], ["Br", "1a", 0.4272, 0.4437, 0.2978], ["Br", "1a", 0.4526, 1.002, 0.1754], ["Br", "1a", 0.9077, 0.4376, 0.5564], ["Br", "1a", 0.9424, 0.9735, 0.4783], ["Br", "1a", 0.9561, 0.5153, 0.0457]], "relaxed_in": "r²SCAN+rVV10", "starting_structure": "a calculated one from the Alexandria database"}, "ground_state": {"method": "r²SCAN+rVV10", "program": "dft", "energy_above_hull_meV_per_atom": 52, "magnetic_order": "antiferromagnetic"}, "notes_on_the_results": {"notes": ["They are fitted to E = −Σ J e·e over pairs of unit vectors, so a positive J favours parallel spins. There are 7 couplings, out to 8.8 Å, which take in those of longer bonds. Of the couplings, 1 is too small to tell from none, and taken as none. The fit misses the energies by 0.05 meV per spin, where those energies span 8.3 meV per spin.", "All of one atom's couplings add up to: Tc +6.07 meV. In such a sum each counts as positive where it favours this order. In the model, parallel spins lie 8.3 meV per spin above this order, with the structure held.", "In the model this order is stable against every small turn, so no spiral, canting or other order lies lower.", "The remaining notes are on the crystal's structure and ground state.", "The crystal's relaxation moved far from the starting structure.", "The crystal's strongest bonds, judged by their lengths, formed layers before its relaxation, and now form a three-dimensional network."]}, "run_times": {"this_property": ["r²SCAN+rVV10 single point, 20 runs (spin-polarised): from 5 s (18 atoms, 18 k-points) to 32 s (18 atoms, 24 k-points) on 16 vCPUs, summing to 5.8 min.", "UppASD, classical Heisenberg Monte Carlo temperature scan with the model's ground state and spin waves (2 spins and 12 couplings per cell, supercells of some thousands of spins): 18 s on 16 vCPUs (Intel Xeon).", "Together these used 97 vCPU-minutes."]}}